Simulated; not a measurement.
{"formula": "La3NiGaS7", "space_group": "P6_3", "property": "refractive index and optical absorption", "method": {"name": "r²SCAN by independent particles, moved to HSE06's gap, without excitons, local fields, phonons or spin–orbit coupling", "program": "dft", "known_error": "We have no test on magnets, and in our tests on 54 other crystals with direct gaps over 1.2 eV, it missed the refractive index measured below the gap by 3% on average."}, "notes": ["In a magnet one shift for all transitions is crude, and those within an ion's own shell, which colour many such crystals, are missing. r²SCAN misplaces the f levels of La, so the transitions from or to them are unreliable.", "HSE06 can open a false gap in a magnetic chalcogenide, pnictide or intermetallic compound of V, Cr, Fe, Co or Ni that is really a metal, or make a real gap far too wide: in one of our tests three times the measured one.", "The onsets share the error of HSE06's gap. In our tests on 44 magnetic insulators of 3d metals, HSE06 missed the measured gap, mostly an edge of absorption, by 0.7 eV on average, and was usually too wide.", "Coordinates of k are in the reciprocal axes of the conventional cell.", "The remaining notes are on the crystal's structure and ground state.", "r²SCAN can choose the wrong magnetic order, or give one to a crystal that really has none."], "caution": "The crystal's structure or ground state is in some doubt; see the notes after the results.", "structure": {"cell": {"a": 10.135, "c": 6.134}, "sites": [["La", "6c", 0.146, 0.3736, 0], ["Ni", "2a", 0, 0, 0.3056], ["Ga", "2b", "1/3", "2/3", 0.4215], ["S", "2b", "1/3", "2/3", 0.7862], ["S", "6c", 0.0889, 0.2229, 0.5646], ["S", "6c", 0.0966, 0.5763, 0.2766]], "relaxed_in": "r²SCAN", "starting_structure": "a guess, made by putting other elements into a known structure and scaling its cell"}, "values": {"refractive_index_at_long_wavelengths": 2.45, "electronic_permittivity": 6.01, "refractive_index_at_589_nm": 2.58, "refractive_index_at_589_nm_by_polarisation": {"across c": 2.57, "along c": 2.6}, "birefringence_at_long_wavelengths": 0.013, "birefringence_at_589_nm": 0.036, "abbe_number": 14, "onset_of_direct_absorption_at_1_per_μm_eV": 3.06, "onset_above_band_gap_eV": 0.14, "onset_of_direct_absorption_at_10_per_μm_eV": 3.13, "direct_absorption_at_589_nm_per_μm": 0, "efficiency_of_an_ideal_solar_cell_0.5_μm_thick_by_direct_absorption_percent": 3.6}, "ground_state": {"method": "r²SCAN", "program": "dft", "energy_above_hull_meV_per_atom": 0, "magnetic_order": "antiferromagnetic"}, "notes_on_the_results": {"notes": ["Every transition is moved up by 1.30 eV, which makes the least direct gap 3.06 eV, as in HSE06. The band gap in HSE06 is 2.93 eV, and without phonons nothing is absorbed between the two.", "The transition across r²SCAN's least direct gap, at a point near k = (0.17, 0.08, 0.29), is weak: its Kane energy 2|p|²/m is 0.04 eV, as a mean over polarisations (0.01 across c and 0.08 along c). The first transition at that point whose mean Kane energy is 1 eV or more lies 2.38 eV higher. But absorption is strong just above that gap, so the transition across the least direct gap doesn't describe the edge.", "Up to 10 eV, the mean ε₂, smoothed by 0.1 eV, has peaks of 1.5 at 3.2 eV and 9.0 at 8.0 eV.", "Sunlight (AM1.5G) offers 2.3 mA/cm² above the band gap of 2.93 eV, of which a film 500 nm thick on a mirror, with no reflection at its front, absorbs 1.5 by direct transitions. With only the radiative loss of a perfect absorber with that gap, a film's efficiency would be 3.6%.", "The remaining notes are on the crystal's structure and ground state.", "Without a U, the gap in r²SCAN of a compound with moments on an open d shell can be several times too narrow."]}, "run_times": {"this_property": ["HSE06 single point with band energies (24 atoms, 16 k-points, bands at 2 k-points, spin-polarised): 2.5 min on 16 vCPUs (AMD EPYC).", "r²SCAN single point with independent-particle optics (24 atoms, 96 k-points, 290 bands, k·p interpolation between the k-points, spin-polarised): 1.8 min on 16 vCPUs (AMD EPYC).", "r²SCAN single point with independent-particle optics (24 atoms, 96 k-points, 1 k-point for the optics, 123 empty bands, spin-polarised): 1.7 min on 16 vCPUs (AMD EPYC).", "Together these used 95 vCPU-minutes."]}}